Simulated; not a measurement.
{"formula": "Hf2Zn3", "space_group": "Cmcm", "property": "plasma frequency and Fermi velocity", "method": {"name": "r²SCAN", "program": "The DFT code and BoltzTraP2 26.3.1", "known_error": "In our tests on 28 metals, its plasma frequencies missed the measured ones by 13% in the median and were mostly too high, most of all in the magnets Fe and FeSn, at 1.7 and 2.6 times the measured."}, "notes": ["BoltzTraP2 interpolated the bands from 660 irreducible k-points. The sums over the Fermi surface are at 300 K, without spin–orbit coupling. The plasma frequency is Drude's, unscreened. All electrons are taken to have one mean free path λ, which isn't calculated. Correlations that make electrons heavier are left out."], "structure": {"cell": {"a": 3.201, "b": 25.598, "c": 4.194}, "sites": [["Hf", "4c", 0, 0.0732, 0.25], ["Hf", "4c", 0, 0.7845, 0.25], ["Zn", "4c", 0, 0.3804, 0.25], ["Zn", "4c", 0, 0.4762, 0.25], ["Zn", "4c", 0, 0.6722, 0.25]], "relaxed_in": "r²SCAN", "starting_structure": "a calculated one from the Alexandria database"}, "values": {"plasma_frequency_eV": 3.85, "rms_fermi_velocity_1e5_m_per_s": 3.96, "resistivity_times_mean_free_path_1e-16_ohm_m2": 14.2, "lowest_plasma_frequency_eV": 2.27, "highest_plasma_frequency_eV": 4.99, "resistivity_times_mean_free_path_along_best_axis_1e-16_ohm_m2": 9.62, "resistivity_times_mean_free_path_along_worst_axis_1e-16_ohm_m2": 37.7}, "ground_state": {"method": "r²SCAN", "program": "dft", "energy_above_hull_meV_per_atom": 22, "magnetic_order": "none"}, "notes_on_the_results": {"notes": ["The plasma frequency is 4.99 eV along a, 3.80 along c and 2.27 along b, with a root mean square of 3.85. On their own k-mesh, these sums have 0.62 states per eV and atom at the Fermi level.", "The resistivity times λ is 9.62 × 10⁻¹⁶ Ω m² along a, 12.3 along c and 37.7 along b, with a harmonic mean of 14.2."]}, "run_times": {"this_property": ["r²SCAN single point with band energies, 5 runs (10 atoms, 384 k-points): from 9 s (bands at 96 k-points) to 24 s (bands at 660 k-points) on 16 vCPUs (AMD EPYC), summing to 94 s.", "BoltzTraP2, band interpolation and Boltzmann transport, 3 runs (10 atoms, 8 bands): from 6 s (96 irreducible k-points) to 9 s (660 irreducible k-points) on 4 vCPUs (AMD EPYC), summing to 21 s.", "Together these used 26 vCPU-minutes."]}}